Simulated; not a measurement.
{"material": "amorphous La₀.₆Hf₀.₄O₁.₇ on 4H-SiC", "family": "amorphous insulators on GaN and silicon carbide", "design": {"channel": "4H-SiC", "host": "La", "guest": "Hf", "share": 0.4, "nitrogen": 0}, "what": "one periodic stack of amorphous La₀.₆Hf₀.₄O₁.₇ and 4H-SiC(0001), with two interfaces", "formula": "Hf13La20C120H24O68Si120", "method": "Quenched from the melt with the learned potential PET-MAD, and partly relaxed in r²SCAN with the channel's inner planes held. The barriers use this stack's line-up, HSE06 edges for the channel, and dielectric-dependent PBE0 edges for the vibrating glass. The channel is two mirrored halves, whose backs are capped with hydrogen and face each other across a gap.", "check_against_measurements": {"summary": "Barriers for holes were compared with 18 photoemission values from three groups, mostly of simple oxides on GaN. A change of insulator within one group's values was 0.63 eV off, against 1.03 eV for predicting no change, but among the metal oxides alone it was hardly better than predicting no change. Barriers for electrons failed the same check (1.6 eV off, no better than no change), and oxynitrides, the interface's own dipole and the other properties are unchecked.", "properties": {"barrier for holes": {"bar": "missed, with an error in a change of 0.63 eV, where 0.5 was allowed and predicting no change gives 1.03", "least_change_taken_as_resolved": "0.65 eV"}}, "failed": {"barrier for electrons": "an error in a change of 1.63 eV, against a bar of 0.50 and 1.60 for predicting no change"}}, "known_limit": "Against 12 measured cases on GaN and SiC, ten of this method's conduction edges were within about 0.8 eV, as often high as low. MgO's was about 3 eV too low, and that of an oxide of Al and Ti 1.5 eV too high. So a change in the barrier for electrons between insulators was no better than predicting none.", "caveats": ["By our own rule, a cell is partly crystallised if its cations' strongest Bragg peak is over half a perfect crystal's. Glassy ones have 0.15 to 0.4 of it, and some lie between.", "The hybrid's gaps of these glasses can miss those of real films by about 2 eV either way. Silica's is 9.9 eV against a measured 8.9 (Afanas'ev and Stesmans, 2000), and MgO's barriers on GaN are 2.3 eV for holes and 0.1 for electrons, against a measured 1.2 and 2.8 (Supardan and colleagues, 2019)."], "quench_ps": 13.8, "partly_crystallised": false, "strongest_bragg_peak_of_the_cations": 0.4, "barriers_ev": {"electrons": -0.497, "holes": 3.028}, "r2scan_gap_at_one_k_point_ev": 1.636, "largest_force_left_ev_angstrom": 0.119, "structure_from_learned_potential": {"lattice_angstrom": [[9.228, 5.328, 0.0], [-9.228, 5.328, 0.0], [0.0, 0.0, 45.438]], "sites_fractional": [["Si", 0.0029, 0.495, 0.6026], ["Si", 0.1654, 0.8322, 0.6054], ["Si", 0.9962, 0.9997, 0.6049], ["Si", 0.1713, 0.3354, 0.6034], ["Si", 0.3358, 0.6701, 0.6041], ["Si", 0.334, 0.1675, 0.6042], ["Si", 0.5032, 0.5011, 0.604], ["Si", 0.6631, 0.8366, 0.6029], ["Si", 0.4998, 0.0069, 0.6029], ["Si", 0.6745, 0.3384, 0.603], ["Si", 0.8363, 0.6681, 0.6023], ["Si", 0.8269, 0.1619, 0.6017], ["C", 0.168, 0.6671, 0.5904], ["C", 0.3301, 0.9998, 0.59], ["C", 0.1662, 0.1661, 0.5906], ["C", 0.3367, 0.503, 0.5899], ["C", 0.4983, 0.8371, 0.5893], ["C", 0.5023, 0.3345, 0.5902], ["C", 0.6673, 0.6686, 0.59], ["C", 0.832, 0.9979, 0.5889], ["C", 0.6658, 0.1695, 0.5882], ["C", 0.8389, 0.503, 0.5887], ["C", 0.0018, 0.8362, 0.5901], ["C", 0.0009, 0.3286, 0.5891], ["Si", 0.1671, 0.6672, 0.5483], ["Si", 0.3323, 0.9998, 0.5482], ["Si", 0.1662, 0.1662, 0.5484], ["Si", 0.334, 0.5006, 0.548], ["Si", 0.4994, 0.8339, 0.5478], ["Si", 0.5002, 0.3334, 0.5482], ["Si", 0.6665, 0.6669, 0.548], ["Si", 0.8334, 0.9993, 0.5477], ["Si", 0.6662, 0.1672, 0.5473], ["Si", 0.8344, 0.5005, 0.5475], ["Si", 0.0007, 0.8343, 0.5482], ["Si", 0.0003, 0.3324, 0.5477], ["C", 0.1667, 0.5, 0.534], ["C", 0.3333, 0.8333, 0.534], ["C", 0.1667, 1.0, 0.534], ["C", 0.3333, 0.3333, 0.534], ["C", 0.5, 0.6667, 0.534], ["C", 0.5, 0.1667, 0.534], ["C", 0.6667, 0.5, 0.534], ["C", 0.8333, 0.8333, 0.534], ["C", 0.6667, 1.0, 0.534], ["C", 0.8333, 0.3333, 0.534], ["C", 0.0, 0.6667, 0.534], ["C", 0.0, 0.1667, 0.534], ["Si", 0.1667, 0.5, 0.4923], ["Si", 0.3333, 0.8333, 0.4923], ["Si", 0.1667, 1.0, 0.4923], ["Si", 0.3333, 0.3333, 0.4923], ["Si", 0.5, 0.6667, 0.4923], ["Si", 0.5, 0.1667, 0.4923], ["Si", 0.6667, 0.5, 0.4923], ["Si", 0.8333, 0.8333, 0.4923], ["Si", 0.6667, 1.0, 0.4923], ["Si", 0.8333, 0.3333, 0.4923], ["Si", 0.0, 0.6667, 0.4923], ["Si", 0.0, 0.1667, 0.4923], ["C", 0.1667, 0.6667, 0.4784], ["C", 0.3333, 0.0, 0.4784], ["C", 0.1667, 0.1667, 0.4784], ["C", 0.3333, 0.5, 0.4784], ["C", 0.5, 0.8333, 0.4784], ["C", 0.5, 0.3333, 0.4784], ["C", 0.6667, 0.6667, 0.4784], ["C", 0.8333, 0.0, 0.4784], ["C", 0.6667, 0.1667, 0.4784], ["C", 0.8333, 0.5, 0.4784], ["C", 0.0, 0.8333, 0.4784], ["C", 0.0, 0.3333, 0.4784], ["Si", 0.1667, 0.6667, 0.4369], ["Si", 0.3333, 0.0, 0.4369], ["Si", 0.1667, 0.1667, 0.4369], ["Si", 0.3333, 0.5, 0.4369], ["Si", 0.5, 0.8333, 0.4369], ["Si", 0.5, 0.3333, 0.4369], ["Si", 0.6667, 0.6667, 0.4369], ["Si", 0.8333, 0.0, 0.4369], ["Si", 0.6667, 0.1667, 0.4369], ["Si", 0.8333, 0.5, 0.4369], ["Si", 0.0, 0.8333, 0.4369], ["Si", 0.0, 0.3333, 0.4369], ["C", 1.0, 0.5, 0.4231], ["C", 0.1667, 0.8333, 0.4231], ["C", 0.0, 0.0, 0.4231], ["C", 0.1667, 0.3333, 0.4231], ["C", 0.3333, 0.6667, 0.4231], ["C", 0.3333, 0.1667, 0.4231], ["C", 0.5, 0.5, 0.4231], ["C", 0.6667, 0.8333, 0.4231], ["C", 0.5, 1.0, 0.4231], ["C", 0.6667, 0.3333, 0.4231], ["C", 0.8333, 0.6667, 0.4231], ["C", 0.8333, 0.1667, 0.4231], ["Si", 1.0, 0.5, 0.3815], ["Si", 0.1667, 0.8333, 0.3815], ["Si", 0.0, 0.0, 0.3815], ["Si", 0.1667, 0.3333, 0.3815], ["Si", 0.3333, 0.6667, 0.3815], ["Si", 0.3333, 0.1667, 0.3815], ["Si", 0.5, 0.5, 0.3815], ["Si", 0.6667, 0.8333, 0.3815], ["Si", 0.5, 1.0, 0.3815], ["Si", 0.6667, 0.3333, 0.3815], ["Si", 0.8333, 0.6667, 0.3815], ["Si", 0.8333, 0.1667, 0.3815], ["C", 0.1667, 0.6667, 0.3676], ["C", 0.3333, 0.0, 0.3676], ["C", 0.1667, 0.1667, 0.3676], ["C", 0.3333, 0.5, 0.3676], ["C", 0.5, 0.8333, 0.3676], ["C", 0.5, 0.3333, 0.3676], ["C", 0.6667, 0.6667, 0.3676], ["C", 0.8333, 0.0, 0.3676], ["C", 0.6667, 0.1667, 0.3676], ["C", 0.8333, 0.5, 0.3676], ["C", 0.0, 0.8333, 0.3676], ["C", 0.0, 0.3333, 0.3676], ["H", 0.1667, 0.6667, 0.344], ["H", 0.3333, 0.0, 0.344], ["H", 0.1667, 0.1667, 0.344], ["H", 0.3333, 0.5, 0.344], ["H", 0.5, 0.8333, 0.344], ["H", 0.5, 0.3333, 0.344], ["H", 0.6667, 0.6667, 0.344], ["H", 0.8333, 0.0, 0.344], ["H", 0.6667, 0.1667, 0.344], ["H", 0.8333, 0.5, 0.344], ["H", 0.0, 0.8333, 0.344], ["H", 0.0, 0.3333, 0.344], ["Si", 0.9983, 0.5019, 0.0009], ["Si", 0.1646, 0.8331, 0.9978], ["Si", 0.994, 0.9957, 0.999], ["Si", 0.1653, 0.335, 1.0], ["Si", 0.3309, 0.6708, 0.999], ["Si", 0.3368, 0.1657, 0.9988], ["Si", 0.5017, 0.4939, 0.9997], ["Si", 0.6568, 0.8222, 0.0002], ["Si", 0.5052, 0.0006, 0.9995], ["Si", 0.671, 0.3319, 0.0017], ["Si", 0.8303, 0.6649, 0.001], ["Si", 0.8362, 0.1675, 0.001], ["C", 0.1652, 0.6683, 0.0135], ["C", 0.334, 0.9986, 0.0123], ["C", 0.1663, 0.1654, 0.0119], ["C", 0.3352, 0.5018, 0.0122], ["C", 0.4971, 0.8321, 0.0142], ["C", 0.5004, 0.3295, 0.0142], ["C", 0.6631, 0.6612, 0.0145], ["C", 0.8283, 0.995, 0.0133], ["C", 0.669, 0.1654, 0.0145], ["C", 0.8332, 0.5003, 0.0149], ["C", 0.9996, 0.8333, 0.0133], ["C", 0.001, 0.3353, 0.0146], ["Si", 0.1667, 0.6675, 0.0551], ["Si", 0.3332, 0.9996, 0.0546], ["Si", 0.1667, 0.1662, 0.0546], ["Si", 0.3339, 0.5008, 0.0547], ["Si", 0.4993, 0.8331, 0.0554], ["Si", 0.4998, 0.3326, 0.0556], ["Si", 0.6657, 0.6656, 0.0557], ["Si", 0.8323, 0.9987, 0.0551], ["Si", 0.6669, 0.1661, 0.0557], ["Si", 0.8334, 0.5002, 0.0559], ["Si", 0.0004, 0.8336, 0.055], ["Si", 0.0003, 0.3339, 0.0557], ["C", 0.1667, 0.5, 0.0691], ["C", 0.3333, 0.8333, 0.0691], ["C", 0.1667, 1.0, 0.0691], ["C", 0.3333, 0.3333, 0.0691], ["C", 0.5, 0.6667, 0.0691], ["C", 0.5, 0.1667, 0.0691], ["C", 0.6667, 0.5, 0.0691], ["C", 0.8333, 0.8333, 0.0691], ["C", 0.6667, 1.0, 0.0691], ["C", 0.8333, 0.3333, 0.0691], ["C", 0.0, 0.6667, 0.0691], ["C", 0.0, 0.1667, 0.0691], ["Si", 0.1667, 0.5, 0.1108], ["Si", 0.3333, 0.8333, 0.1108], ["Si", 0.1667, 1.0, 0.1108], ["Si", 0.3333, 0.3333, 0.1108], ["Si", 0.5, 0.6667, 0.1108], ["Si", 0.5, 0.1667, 0.1108], ["Si", 0.6667, 0.5, 0.1108], ["Si", 0.8333, 0.8333, 0.1108], ["Si", 0.6667, 1.0, 0.1108], ["Si", 0.8333, 0.3333, 0.1108], ["Si", 0.0, 0.6667, 0.1108], ["Si", 0.0, 0.1667, 0.1108], ["C", 0.1667, 0.6667, 0.1247], ["C", 0.3333, 0.0, 0.1247], ["C", 0.1667, 0.1667, 0.1247], ["C", 0.3333, 0.5, 0.1247], ["C", 0.5, 0.8333, 0.1247], ["C", 0.5, 0.3333, 0.1247], ["C", 0.6667, 0.6667, 0.1247], ["C", 0.8333, 0.0, 0.1247], ["C", 0.6667, 0.1667, 0.1247], ["C", 0.8333, 0.5, 0.1247], ["C", 0.0, 0.8333, 0.1247], ["C", 0.0, 0.3333, 0.1247], ["Si", 0.1667, 0.6667, 0.1663], ["Si", 0.3333, 0.0, 0.1663], ["Si", 0.1667, 0.1667, 0.1663], ["Si", 0.3333, 0.5, 0.1663], ["Si", 0.5, 0.8333, 0.1663], ["Si", 0.5, 0.3333, 0.1663], ["Si", 0.6667, 0.6667, 0.1663], ["Si", 0.8333, 0.0, 0.1663], ["Si", 0.6667, 0.1667, 0.1663], ["Si", 0.8333, 0.5, 0.1663], ["Si", 0.0, 0.8333, 0.1663], ["Si", 0.0, 0.3333, 0.1663], ["C", 1.0, 0.5, 0.18], ["C", 0.1667, 0.8333, 0.18], ["C", 0.0, 0.0, 0.18], ["C", 0.1667, 0.3333, 0.18], ["C", 0.3333, 0.6667, 0.18], ["C", 0.3333, 0.1667, 0.18], ["C", 0.5, 0.5, 0.18], ["C", 0.6667, 0.8333, 0.18], ["C", 0.5, 1.0, 0.18], ["C", 0.6667, 0.3333, 0.18], ["C", 0.8333, 0.6667, 0.18], ["C", 0.8333, 0.1667, 0.18], ["Si", 1.0, 0.5, 0.2217], ["Si", 0.1667, 0.8333, 0.2217], ["Si", 0.0, 0.0, 0.2217], ["Si", 0.1667, 0.3333, 0.2217], ["Si", 0.3333, 0.6667, 0.2217], ["Si", 0.3333, 0.1667, 0.2217], ["Si", 0.5, 0.5, 0.2217], ["Si", 0.6667, 0.8333, 0.2217], ["Si", 0.5, 1.0, 0.2217], ["Si", 0.6667, 0.3333, 0.2217], ["Si", 0.8333, 0.6667, 0.2217], ["Si", 0.8333, 0.1667, 0.2217], ["C", 0.1667, 0.6667, 0.2355], ["C", 0.3333, 0.0, 0.2355], ["C", 0.1667, 0.1667, 0.2355], ["C", 0.3333, 0.5, 0.2355], ["C", 0.5, 0.8333, 0.2355], ["C", 0.5, 0.3333, 0.2355], ["C", 0.6667, 0.6667, 0.2355], ["C", 0.8333, 0.0, 0.2355], ["C", 0.6667, 0.1667, 0.2355], ["C", 0.8333, 0.5, 0.2355], ["C", 0.0, 0.8333, 0.2355], ["C", 0.0, 0.3333, 0.2355], ["H", 0.1667, 0.6667, 0.2591], ["H", 0.3333, 0.0, 0.2591], ["H", 0.1667, 0.1667, 0.2591], ["H", 0.3333, 0.5, 0.2591], ["H", 0.5, 0.8333, 0.2591], ["H", 0.5, 0.3333, 0.2591], ["H", 0.6667, 0.6667, 0.2591], ["H", 0.8333, 0.0, 0.2591], ["H", 0.6667, 0.1667, 0.2591], ["H", 0.8333, 0.5, 0.2591], ["H", 0.0, 0.8333, 0.2591], ["H", 0.0, 0.3333, 0.2591], ["O", 0.1574, 0.8267, 0.6418], ["O", 0.2284, 0.0028, 0.9008], ["O", 0.3463, 0.6727, 0.6408], ["La", 0.3654, 0.909, 0.9268], ["La", 0.7603, 0.9691, 0.9324], ["O", 0.7346, 0.917, 0.8452], ["O", 0.3343, 0.6843, 0.8853], ["O", 0.9833, 0.5006, 0.8318], ["O", 0.3254, 0.681, 0.9628], ["O", 0.3734, 0.0697, 0.706], ["O", 0.5893, 0.6814, 0.8961], ["O", 0.5318, 0.6075, 0.8397], ["O", 0.7826, 0.7732, 0.7521], ["Hf", 0.9516, 0.0309, 0.855], ["O", 0.3791, 0.3923, 0.6996], ["O", 0.1582, 0.3419, 0.9637], ["O", 0.8233, 0.337, 0.6988], ["O", 0.0151, 0.0999, 0.7917], ["La", 0.3875, 0.3715, 0.8109], ["La", 0.4966, 0.8873, 0.6744], ["O", 0.1644, 0.5949, 0.7611], ["La", 0.5358, 0.3063, 0.6734], ["La", 0.7572, 0.7691, 0.6716], ["O", 0.805, 0.1435, 0.6368], ["O", 0.1496, 0.9827, 0.7569], ["La", 0.7052, 0.7631, 0.8033], ["O", 0.5199, 0.1707, 0.906], ["O", 0.1764, 0.4804, 0.6928], ["La", 0.128, 0.4726, 0.8689], ["O", 0.4483, 0.8237, 0.8157], ["O", 0.5865, 0.9458, 0.8943], ["Hf", 0.6131, 0.5214, 0.8755], ["Hf", 0.5434, 0.3244, 0.9365], ["Hf", 0.366, 0.1543, 0.8731], ["O", 0.8854, 0.2311, 0.7533], ["O", 0.4451, 0.0467, 0.8507], ["O", 0.8432, 0.2035, 0.9099], ["O", 0.218, 0.4589, 0.8148], ["O", 0.8126, 0.606, 0.793], ["O", 0.1949, 0.1324, 0.843], ["O", 0.949, 0.9961, 0.8965], ["La", 0.1958, 0.379, 0.7332], ["O", 0.6317, 0.7946, 0.965], ["O", 0.4983, 0.0197, 0.6387], ["Hf", 0.1379, 0.004, 0.8022], ["O", 0.0073, 0.4754, 0.6381], ["O", 0.6951, 0.355, 0.6385], ["O", 0.1516, 0.3625, 0.9103], ["La", 0.1647, 0.003, 0.6746], ["O", 0.7045, 0.0291, 0.7096], ["Hf", 0.9414, 0.6593, 0.8264], ["La", 0.9446, 0.2951, 0.8027], ["O", 0.5035, 0.5007, 0.6408], ["O", 0.5203, 0.3416, 0.8491], ["O", 0.1256, 0.8014, 0.802], ["La", 0.9477, 0.6684, 0.9284], ["O", 0.3522, 0.173, 0.9619], ["O", 0.7104, 0.5493, 0.6939], ["O", 0.8237, 0.6616, 0.9656], ["O", 0.986, 0.9974, 0.6416], ["La", 0.0159, 0.7256, 0.7511], ["O", 0.6777, 0.3293, 0.9659], ["O", 0.4559, 0.6032, 0.7763], ["O", 0.001, 0.505, 0.9063], ["O", 0.0664, 0.1556, 0.7079], ["O", 0.697, 0.4842, 0.9119], ["O", 0.5199, 0.0031, 0.9636], ["La", 0.9679, 0.2503, 0.6693], ["O", 0.1882, 0.3481, 0.6399], ["O", 0.0099, 0.7876, 0.7041], ["O", 0.3356, 0.1697, 0.6405], ["Hf", 0.3071, 0.6411, 0.7923], ["O", 0.8385, 0.6688, 0.6384], ["La", 0.9366, 0.5729, 0.6725], ["Hf", 0.7138, 0.1986, 0.7302], ["O", 0.3623, 0.1199, 0.7974], ["O", 0.982, 0.9929, 0.9628], ["Hf", 0.5298, 0.7805, 0.8664], ["Hf", 0.3498, 0.514, 0.6671], ["La", 0.5786, 0.5332, 0.7333], ["O", 0.4042, 0.3399, 0.9018], ["O", 0.8537, 0.1794, 0.9652], ["Hf", 0.3885, 0.1402, 0.7476], ["O", 0.1614, 0.8328, 0.9614], ["O", 0.954, 0.8725, 0.8275], ["O", 0.3591, 0.3127, 0.7594], ["O", 0.5007, 0.4707, 0.9632], ["Hf", 0.9891, 0.3535, 0.9366], ["La", 0.7027, 0.1816, 0.8725], ["La", 0.1537, 0.142, 0.9298], ["O", 0.9914, 0.5041, 0.9647], ["Hf", 0.4958, 0.0342, 0.8078], ["O", 0.6497, 0.8404, 0.639], ["La", 0.9087, 0.0162, 0.742], ["La", 0.3854, 0.5551, 0.932], ["O", 0.5897, 0.3038, 0.7344], ["O", 0.5154, 0.6836, 0.6921], ["O", 0.957, 0.2188, 0.8503], ["O", 0.8135, 0.6279, 0.8609], ["O", 0.6971, 0.1656, 0.8165], ["O", 0.5203, 0.0583, 0.7619]]}, "structure_after_r2scan": {"lattice_angstrom": [[9.228, 5.328, 0.0], [-9.228, 5.328, 0.0], [0.0, 0.0, 45.438]], "sites_fractional": [["Si", 0.0023, 0.4949, 0.6025], ["Si", 0.1644, 0.8311, 0.605], ["Si", 0.9954, 0.0001, 0.6045], ["Si", 0.1698, 0.3349, 0.6032], ["Si", 0.3348, 0.6694, 0.6036], ["Si", 0.3318, 0.1658, 0.6038], ["Si", 0.5015, 0.5, 0.6037], ["Si", 0.6631, 0.8367, 0.6027], ["Si", 0.4994, 0.0068, 0.6027], ["Si", 0.6735, 0.338, 0.6032], ["Si", 0.8347, 0.6689, 0.6023], ["Si", 0.8274, 0.1631, 0.6014], ["C", 0.1672, 0.6664, 0.5902], ["C", 0.3295, 0.9991, 0.5898], ["C", 0.1653, 0.1662, 0.5903], ["C", 0.3357, 0.5024, 0.5898], ["C", 0.4979, 0.837, 0.5894], ["C", 0.5012, 0.3334, 0.5903], ["C", 0.6659, 0.6681, 0.5899], ["C", 0.8314, 0.9984, 0.5888], ["C", 0.6657, 0.1699, 0.5883], ["C", 0.8378, 0.5032, 0.5891], ["C", 0.0008, 0.8359, 0.59], ["C", 0.0005, 0.3293, 0.5889], ["Si", 0.1669, 0.667, 0.5482], ["Si", 0.3321, 0.9995, 0.5481], ["Si", 0.166, 0.1661, 0.5482], ["Si", 0.3338, 0.5005, 0.548], ["Si", 0.4993, 0.834, 0.5478], ["Si", 0.5001, 0.333, 0.5482], ["Si", 0.6663, 0.6668, 0.548], ["Si", 0.8332, 0.9993, 0.5476], ["Si", 0.6661, 0.1673, 0.5474], ["Si", 0.8342, 0.5005, 0.5477], ["Si", 0.0006, 0.8342, 0.5482], ["Si", 0.0003, 0.3323, 0.5476], ["C", 0.1667, 0.5, 0.534], ["C", 0.3333, 0.8333, 0.534], ["C", 0.1667, 1.0, 0.534], ["C", 0.3333, 0.3333, 0.534], ["C", 0.5, 0.6667, 0.534], ["C", 0.5, 0.1667, 0.534], ["C", 0.6667, 0.5, 0.534], ["C", 0.8333, 0.8333, 0.534], ["C", 0.6667, 1.0, 0.534], ["C", 0.8333, 0.3333, 0.534], ["C", 0.0, 0.6667, 0.534], ["C", 0.0, 0.1667, 0.534], ["Si", 0.1667, 0.5, 0.4923], ["Si", 0.3333, 0.8333, 0.4923], ["Si", 0.1667, 1.0, 0.4923], ["Si", 0.3333, 0.3333, 0.4923], ["Si", 0.5, 0.6667, 0.4923], ["Si", 0.5, 0.1667, 0.4923], ["Si", 0.6667, 0.5, 0.4923], ["Si", 0.8333, 0.8333, 0.4923], ["Si", 0.6667, 1.0, 0.4923], ["Si", 0.8333, 0.3333, 0.4923], ["Si", 0.0, 0.6667, 0.4923], ["Si", 0.0, 0.1667, 0.4923], ["C", 0.1667, 0.6667, 0.4784], ["C", 0.3333, 0.0, 0.4784], ["C", 0.1667, 0.1667, 0.4784], ["C", 0.3333, 0.5, 0.4784], ["C", 0.5, 0.8333, 0.4784], ["C", 0.5, 0.3333, 0.4784], ["C", 0.6667, 0.6667, 0.4784], ["C", 0.8333, 0.0, 0.4784], ["C", 0.6667, 0.1667, 0.4784], ["C", 0.8333, 0.5, 0.4784], ["C", 0.0, 0.8333, 0.4784], ["C", 0.0, 0.3333, 0.4784], ["Si", 0.1667, 0.6667, 0.4369], ["Si", 0.3333, 0.0, 0.4369], ["Si", 0.1667, 0.1667, 0.4369], ["Si", 0.3333, 0.5, 0.4369], ["Si", 0.5, 0.8333, 0.4369], ["Si", 0.5, 0.3333, 0.4369], ["Si", 0.6667, 0.6667, 0.4369], ["Si", 0.8333, 0.0, 0.4369], ["Si", 0.6667, 0.1667, 0.4369], ["Si", 0.8333, 0.5, 0.4369], ["Si", 0.0, 0.8333, 0.4369], ["Si", 0.0, 0.3333, 0.4369], ["C", 1.0, 0.5, 0.4231], ["C", 0.1667, 0.8333, 0.4231], ["C", 0.0, 0.0, 0.4231], ["C", 0.1667, 0.3333, 0.4231], ["C", 0.3333, 0.6667, 0.4231], ["C", 0.3333, 0.1667, 0.4231], ["C", 0.5, 0.5, 0.4231], ["C", 0.6667, 0.8333, 0.4231], ["C", 0.5, 1.0, 0.4231], ["C", 0.6667, 0.3333, 0.4231], ["C", 0.8333, 0.6667, 0.4231], ["C", 0.8333, 0.1667, 0.4231], ["Si", 1.0, 0.5, 0.3815], ["Si", 0.1667, 0.8333, 0.3815], ["Si", 0.0, 0.0, 0.3815], ["Si", 0.1667, 0.3333, 0.3815], ["Si", 0.3333, 0.6667, 0.3815], ["Si", 0.3333, 0.1667, 0.3815], ["Si", 0.5, 0.5, 0.3815], ["Si", 0.6667, 0.8333, 0.3815], ["Si", 0.5, 1.0, 0.3815], ["Si", 0.6667, 0.3333, 0.3815], ["Si", 0.8333, 0.6667, 0.3815], ["Si", 0.8333, 0.1667, 0.3815], ["C", 0.1667, 0.6667, 0.3676], ["C", 0.3333, 0.0, 0.3676], ["C", 0.1667, 0.1667, 0.3676], ["C", 0.3333, 0.5, 0.3676], ["C", 0.5, 0.8333, 0.3676], ["C", 0.5, 0.3333, 0.3676], ["C", 0.6667, 0.6667, 0.3676], ["C", 0.8333, 0.0, 0.3676], ["C", 0.6667, 0.1667, 0.3676], ["C", 0.8333, 0.5, 0.3676], ["C", 0.0, 0.8333, 0.3676], ["C", 0.0, 0.3333, 0.3676], ["H", 0.1667, 0.6667, 0.344], ["H", 0.3333, 0.0, 0.344], ["H", 0.1667, 0.1667, 0.344], ["H", 0.3333, 0.5, 0.344], ["H", 0.5, 0.8333, 0.344], ["H", 0.5, 0.3333, 0.344], ["H", 0.6667, 0.6667, 0.344], ["H", 0.8333, 0.0, 0.344], ["H", 0.6667, 0.1667, 0.344], ["H", 0.8333, 0.5, 0.344], ["H", 0.0, 0.8333, 0.344], ["H", 0.0, 0.3333, 0.344], ["Si", 0.9988, 0.5019, 0.0012], ["Si", 0.1648, 0.8326, 0.9982], ["Si", 0.9951, 0.9962, 0.9989], ["Si", 0.1659, 0.3346, 0.0001], ["Si", 0.3312, 0.6714, 0.9994], ["Si", 0.338, 0.1661, 0.9984], ["Si", 0.503, 0.4944, 0.9999], ["Si", 0.6564, 0.8219, 0.0003], ["Si", 0.506, 0.0007, 0.9998], ["Si", 0.6714, 0.3324, 0.0012], ["Si", 0.8305, 0.6649, 0.0009], ["Si", 0.8359, 0.1676, 0.0009], ["C", 0.1653, 0.6679, 0.0137], ["C", 0.3345, 0.9989, 0.0121], ["C", 0.1674, 0.1655, 0.0118], ["C", 0.3359, 0.5018, 0.012], ["C", 0.4976, 0.8322, 0.0145], ["C", 0.5013, 0.3297, 0.0139], ["C", 0.664, 0.6618, 0.0145], ["C", 0.8287, 0.9952, 0.0129], ["C", 0.6695, 0.1665, 0.0144], ["C", 0.8334, 0.5003, 0.0148], ["C", 0.9997, 0.8333, 0.0132], ["C", 0.0014, 0.335, 0.0144], ["Si", 0.1665, 0.6673, 0.0553], ["Si", 0.3333, 0.9996, 0.0546], ["Si", 0.1669, 0.1661, 0.0546], ["Si", 0.3341, 0.5008, 0.0548], ["Si", 0.4993, 0.8331, 0.0555], ["Si", 0.5, 0.3324, 0.0554], ["Si", 0.6659, 0.6655, 0.0557], ["Si", 0.832, 0.9986, 0.055], ["Si", 0.6671, 0.1664, 0.0556], ["Si", 0.8333, 0.5001, 0.0558], ["Si", 0.0002, 0.8335, 0.055], ["Si", 0.0002, 0.3338, 0.0557], ["C", 0.1667, 0.5, 0.0691], ["C", 0.3333, 0.8333, 0.0691], ["C", 0.1667, 1.0, 0.0691], ["C", 0.3333, 0.3333, 0.0691], ["C", 0.5, 0.6667, 0.0691], ["C", 0.5, 0.1667, 0.0691], ["C", 0.6667, 0.5, 0.0691], ["C", 0.8333, 0.8333, 0.0691], ["C", 0.6667, 1.0, 0.0691], ["C", 0.8333, 0.3333, 0.0691], ["C", 0.0, 0.6667, 0.0691], ["C", 0.0, 0.1667, 0.0691], ["Si", 0.1667, 0.5, 0.1108], ["Si", 0.3333, 0.8333, 0.1108], ["Si", 0.1667, 1.0, 0.1108], ["Si", 0.3333, 0.3333, 0.1108], ["Si", 0.5, 0.6667, 0.1108], ["Si", 0.5, 0.1667, 0.1108], ["Si", 0.6667, 0.5, 0.1108], ["Si", 0.8333, 0.8333, 0.1108], ["Si", 0.6667, 1.0, 0.1108], ["Si", 0.8333, 0.3333, 0.1108], ["Si", 0.0, 0.6667, 0.1108], ["Si", 0.0, 0.1667, 0.1108], ["C", 0.1667, 0.6667, 0.1247], ["C", 0.3333, 0.0, 0.1247], ["C", 0.1667, 0.1667, 0.1247], ["C", 0.3333, 0.5, 0.1247], ["C", 0.5, 0.8333, 0.1247], ["C", 0.5, 0.3333, 0.1247], ["C", 0.6667, 0.6667, 0.1247], ["C", 0.8333, 0.0, 0.1247], ["C", 0.6667, 0.1667, 0.1247], ["C", 0.8333, 0.5, 0.1247], ["C", 0.0, 0.8333, 0.1247], ["C", 0.0, 0.3333, 0.1247], ["Si", 0.1667, 0.6667, 0.1663], ["Si", 0.3333, 0.0, 0.1663], ["Si", 0.1667, 0.1667, 0.1663], ["Si", 0.3333, 0.5, 0.1663], ["Si", 0.5, 0.8333, 0.1663], ["Si", 0.5, 0.3333, 0.1663], ["Si", 0.6667, 0.6667, 0.1663], ["Si", 0.8333, 0.0, 0.1663], ["Si", 0.6667, 0.1667, 0.1663], ["Si", 0.8333, 0.5, 0.1663], ["Si", 0.0, 0.8333, 0.1663], ["Si", 0.0, 0.3333, 0.1663], ["C", 1.0, 0.5, 0.18], ["C", 0.1667, 0.8333, 0.18], ["C", 0.0, 0.0, 0.18], ["C", 0.1667, 0.3333, 0.18], ["C", 0.3333, 0.6667, 0.18], ["C", 0.3333, 0.1667, 0.18], ["C", 0.5, 0.5, 0.18], ["C", 0.6667, 0.8333, 0.18], ["C", 0.5, 1.0, 0.18], ["C", 0.6667, 0.3333, 0.18], ["C", 0.8333, 0.6667, 0.18], ["C", 0.8333, 0.1667, 0.18], ["Si", 1.0, 0.5, 0.2217], ["Si", 0.1667, 0.8333, 0.2217], ["Si", 0.0, 0.0, 0.2217], ["Si", 0.1667, 0.3333, 0.2217], ["Si", 0.3333, 0.6667, 0.2217], ["Si", 0.3333, 0.1667, 0.2217], ["Si", 0.5, 0.5, 0.2217], ["Si", 0.6667, 0.8333, 0.2217], ["Si", 0.5, 1.0, 0.2217], ["Si", 0.6667, 0.3333, 0.2217], ["Si", 0.8333, 0.6667, 0.2217], ["Si", 0.8333, 0.1667, 0.2217], ["C", 0.1667, 0.6667, 0.2355], ["C", 0.3333, 0.0, 0.2355], ["C", 0.1667, 0.1667, 0.2355], ["C", 0.3333, 0.5, 0.2355], ["C", 0.5, 0.8333, 0.2355], ["C", 0.5, 0.3333, 0.2355], ["C", 0.6667, 0.6667, 0.2355], ["C", 0.8333, 0.0, 0.2355], ["C", 0.6667, 0.1667, 0.2355], ["C", 0.8333, 0.5, 0.2355], ["C", 0.0, 0.8333, 0.2355], ["C", 0.0, 0.3333, 0.2355], ["H", 0.1667, 0.6667, 0.2591], ["H", 0.3333, 0.0, 0.2591], ["H", 0.1667, 0.1667, 0.2591], ["H", 0.3333, 0.5, 0.2591], ["H", 0.5, 0.8333, 0.2591], ["H", 0.5, 0.3333, 0.2591], ["H", 0.6667, 0.6667, 0.2591], ["H", 0.8333, 0.0, 0.2591], ["H", 0.6667, 0.1667, 0.2591], ["H", 0.8333, 0.5, 0.2591], ["H", 0.0, 0.8333, 0.2591], ["H", 0.0, 0.3333, 0.2591], ["O", 0.1562, 0.8242, 0.6414], ["O", 0.23, 0.9958, 0.9022], ["O", 0.3445, 0.6705, 0.6404], ["La", 0.3687, 0.9089, 0.9283], ["La", 0.7646, 0.9655, 0.9329], ["O", 0.7311, 0.8997, 0.8457], ["O", 0.3307, 0.6941, 0.8884], ["O", 0.9473, 0.4703, 0.8372], ["O", 0.325, 0.6834, 0.9632], ["O", 0.3599, 0.0463, 0.7066], ["O", 0.5878, 0.6811, 0.8968], ["O", 0.4804, 0.5887, 0.8438], ["O", 0.7534, 0.7697, 0.758], ["Hf", 0.951, 0.0082, 0.8549], ["O", 0.3806, 0.3909, 0.6997], ["O", 0.1598, 0.3412, 0.9636], ["O", 0.8591, 0.3552, 0.7047], ["O", 0.0712, 0.1216, 0.7926], ["La", 0.3387, 0.3328, 0.8099], ["La", 0.4864, 0.8853, 0.6741], ["O", 0.1851, 0.592, 0.7583], ["La", 0.5238, 0.2979, 0.6726], ["La", 0.7484, 0.7663, 0.6724], ["O", 0.8089, 0.1498, 0.6366], ["O", 0.1463, 0.9534, 0.7585], ["La", 0.6761, 0.7324, 0.8073], ["O", 0.5245, 0.1731, 0.9059], ["O", 0.1771, 0.4748, 0.693], ["La", 0.1305, 0.4744, 0.8699], ["O", 0.4628, 0.8207, 0.8137], ["O", 0.5944, 0.9516, 0.8956], ["Hf", 0.5839, 0.5076, 0.8731], ["Hf", 0.5488, 0.3323, 0.9355], ["Hf", 0.3664, 0.1402, 0.8732], ["O", 0.8863, 0.2015, 0.7558], ["O", 0.4483, 0.0356, 0.8513], ["O", 0.8614, 0.198, 0.9092], ["O", 0.1961, 0.4569, 0.8154], ["O", 0.8484, 0.5693, 0.782], ["O", 0.1862, 0.0935, 0.8449], ["O", 0.9466, 0.9726, 0.8963], ["La", 0.1975, 0.3705, 0.7322], ["O", 0.6291, 0.7921, 0.9649], ["O", 0.4974, 0.0215, 0.6386], ["Hf", 0.1439, 0.9746, 0.8033], ["O", 0.0059, 0.475, 0.6381], ["O", 0.6929, 0.3555, 0.6392], ["O", 0.1599, 0.3699, 0.9104], ["La", 0.1548, 0.9924, 0.6736], ["O", 0.704, 0.0403, 0.7046], ["Hf", 0.9247, 0.6283, 0.8211], ["La", 0.9419, 0.2807, 0.8044], ["O", 0.4999, 0.4969, 0.6405], ["O", 0.4866, 0.3249, 0.8472], ["O", 0.1334, 0.77, 0.8048], ["La", 0.9527, 0.6684, 0.9298], ["O", 0.3547, 0.1749, 0.9612], ["O", 0.7, 0.5395, 0.694], ["O", 0.8215, 0.66, 0.9653], ["O", 0.9857, 0.9994, 0.6412], ["La", 0.0394, 0.7017, 0.7478], ["O", 0.679, 0.3323, 0.9651], ["O", 0.4386, 0.5714, 0.7791], ["O", 0.9922, 0.4959, 0.9064], ["O", 0.0616, 0.1375, 0.7078], ["O", 0.6972, 0.4845, 0.9069], ["O", 0.5244, 0.0042, 0.9641], ["La", 0.9665, 0.2431, 0.6697], ["O", 0.1848, 0.3464, 0.6398], ["O", 0.994, 0.7807, 0.7043], ["O", 0.329, 0.165, 0.6403], ["Hf", 0.3073, 0.6358, 0.793], ["O", 0.835, 0.6721, 0.6386], ["La", 0.9229, 0.5629, 0.6712], ["Hf", 0.7276, 0.1948, 0.7304], ["O", 0.3637, 0.1014, 0.7974], ["O", 0.9852, 0.9949, 0.9625], ["Hf", 0.5247, 0.7816, 0.8688], ["Hf", 0.349, 0.5138, 0.6667], ["La", 0.5843, 0.5205, 0.7355], ["O", 0.4028, 0.3376, 0.9018], ["O", 0.8536, 0.1797, 0.9649], ["Hf", 0.3966, 0.1265, 0.7474], ["O", 0.1605, 0.8307, 0.9617], ["O", 0.9456, 0.8493, 0.8237], ["O", 0.3664, 0.2973, 0.7587], ["O", 0.5042, 0.4717, 0.9631], ["Hf", 0.9936, 0.3529, 0.9374], ["La", 0.7165, 0.1934, 0.8744], ["La", 0.157, 0.1417, 0.9294], ["O", 0.9931, 0.5042, 0.9648], ["Hf", 0.5058, 0.029, 0.8086], ["O", 0.6506, 0.84, 0.6388], ["La", 0.9342, 1.0, 0.7462], ["La", 0.3893, 0.5593, 0.9335], ["O", 0.5891, 0.2863, 0.7314], ["O", 0.5093, 0.6842, 0.6916], ["O", 0.9684, 0.2011, 0.8505], ["O", 0.746, 0.5971, 0.8434], ["O", 0.7027, 0.1623, 0.8196], ["O", 0.5351, 0.0565, 0.7628]]}, "definitions": "The barrier for holes is the channel's valence edge less the insulator's, and that for electrons is the insulator's conduction edge less the channel's. By our own rule, the glass's valence edge passes over one filled level for every 20 anions, which in oxides usually puts it 0.2 to 0.7 eV under the highest, and with nitrogen can put it further. Its conduction edge passes over up to as many empty levels that are spread over fewer than ten atoms.", "run_times": ["r²SCAN and HSE06 on the channel's crystal (8 atoms): 8 s on 16 vCPUs (Intel Xeon).", "melt, quench and vibrations of the glass with PET-MAD, 6 runs (100 atoms): 1,805 to 3,463 s each on 4 vCPUs (AMD EPYC).", "r²SCAN relaxation of the glass in the DFT code, 6 runs (100 atoms): 272 to 474 s each on 16 vCPUs (AMD EPYC, Intel Xeon).", "levels of the glass in the DFT code, once with HSE06 and twice with dielectric-dependent PBE0, 6 runs (100 atoms): 453 to 999 s each on 16 vCPUs (AMD EPYC, Intel Xeon).", "melt and quench of the insulator on the channel with PET-MAD, 10 runs (269 atoms): 678 to 1,747 s each on 16 vCPUs (AMD EPYC, Intel Xeon).", "r²SCAN relaxation of the stack in the DFT code, 10 runs (365 atoms): 218 to 701 s each on 16 vCPUs (AMD EPYC, Intel Xeon)."]}